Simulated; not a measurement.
{"formula": "Ba2Hf3O8", "space_group": "C2/m", "property": "point defect", "of": {"defect": "interstitial H"}, "method": {"name": "HSE06 supercell at one k-point, with the atoms held where r²SCAN left them after a search in PBEsol, and corrected for its size", "program": "VASP 6.6.1, with our DFT code for the band gap and the permittivities, and pydefect 0.10.1 for the correction", "known_error": "Hydrogen's levels were 0.09 eV from measured ones on average in eight semiconductors, though in wide gaps it came out deep where a shallow state is also seen."}, "notes": ["Charges from +1 to −1 were calculated, in a supercell of 65 atoms whose images lie 10.2 Å apart. There, at one mean-value k-point, away from Γ, VASP relaxed eleven defect structures with PBEsol, and then, with r²SCAN, the best at each charge that the defect held. A relaxation stops, often at its first step in the second functional, once it is predicted to gain under 4 meV more in the first or 8 meV in the second, and that gain is counted. One that runs out of steps may have up to 50 meV left. The size correction (after Kumagai and Oba) uses a static permittivity of 11.3 to 19.7 by axis.", "VASP then ran HSE06 on four of the defect's structures and on the perfect cell, with the atoms held. Those are the states that were stable in r²SCAN or might become so, and the hybrid hasn't tested any other charge. The valence-band top is the perfect cell's highest level, moved by r²SCAN's step from its k-point to the true top, and the gap of 5.7 eV is HSE06's by our DFT code. These values leave out spin–orbit coupling, which hardly changes the ground state's gap.", "Only its likeliest places were calculated, so a lower one may have been missed. Only the nearest neighbours are listed, so longer bonds may be left out.", "The remaining notes are on the crystal's structure and ground state.", "The gap in r²SCAN is typically 20 to 30% too narrow, by our tests."], "caution": "Some of these results are doubtful; see the notes after them.", "structure": {"cell": {"a": 12.556, "b": 6.561, "c": 5.521, "beta": 110.33}, "sites": [["Ba", "4i", 0.2811, 0, 0.8343], ["Hf", "2a", 0, 0, 0], ["Hf", "4h", 0, 0.2616, 0.5], ["O", "4i", 0.0907, 0, 0.402], ["O", "4i", 0.3995, 0, 0.5268], ["O", "8j", 0.0947, 0.2153, 0.8855]], "relaxed_in": "r²SCAN", "starting_structure": "a calculated one from the Alexandria database"}, "values": {"host_band_gap_eV": 5.7, "stable_charges": [1, -1], "transition_levels": [{"charges": "+1/-1", "above_valence_band_eV": 3.9, "below_conduction_band_eV": 1.8}]}, "ground_state": {"method": "r²SCAN", "program": "our DFT code", "energy_above_hull_meV_per_atom": 104, "magnetic_order": "none"}, "notes_on_the_results": {"notes": ["As the Fermi level rises through the gap, the defect's charge goes from +1 to −1. (+1/−1) lies 3.90 eV above the valence-band top and 1.80 eV below the conduction-band bottom. It takes more than one electron at once (negative U), and there the charge 0 lies 1.43 eV higher.", "Counting from the valence-band top, the study from r²SCAN's energies, in the same gap, has (+1/−1) at 3.78 eV.", "At a charge of +1, it has 1 O at 0.97 Å. At a charge of −1, it has 2 Hf at 1.95 to 2.23 Å, 1 O at 2.25 Å and 1 Ba at 2.67 Å, and one O atom has moved 1.1 Å away from it.", "HSE06 often makes so wide a gap too narrow, by a few tenths of an eV or, in the widest, by over 2 eV, so levels may lie further from one edge or both than is given, and one just inside the true gap may be missed."]}, "run_times": {"this_property": ["Our DFT code, r²SCAN single point (13 atoms, 48 k-points): 9 s on 4 vCPUs (Intel Xeon Platinum 8375C).", "Our DFT code, HSE06 single point with band energies (13 atoms, 30 k-points, bands at 5 k-points): 1.7 min on 16 vCPUs (Intel Xeon).", "Our DFT code, r²SCAN single point with band energies (13 atoms, 100 k-points, bands at 4 k-points): 18 s on 4 vCPUs (Intel Xeon).", "Our DFT code, r²SCAN DFPT Γ-point phonons, permittivity and Born charges with their ground state (13 atoms, 48 k-points, further k-points of its own for the field's response): 4 s on one H100 GPU.", "pydefect, finite-size charge corrections, 17 runs: 2 to 3 s each on 4 vCPUs (Intel Xeon), summing to 37 s.", "Its runs, timed or not, include those on the perfect crystal, and the semilocal search for the defect's structures."]}}